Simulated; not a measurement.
{"material": "amorphous Si₆₀Al₄₀ oxynitride with 16% N", "family": "silicate glasses and oxynitrides", "design": {"base": "Al", "second": "Si", "second_percent": 60, "third": null, "third_percent": 0, "fourth": null, "fourth_percent": 0, "nitrogen": 16}, "nominal_atomic_percent": {"Al": 15.0, "N": 10.0, "O": 52.5, "Si": 22.5}, "method": "One cell of this glass, which learned potentials quenched from the melt and DFT then relaxed. One cell's values scatter about the glass's. Springs kept the hot anions from pairing. So fast a quench leaves more disorder than a real glass has, and the composition may really crystallise or unmix. VASP then calculated the cells in r²SCAN+rVV10 at one k-point, without spin. A cell counts as relaxed if no force is over 0.15 eV/Å. A learned potential proposes how the ions follow a strain or a field, and directions in which it slides are pinned. That can leave one cell's modulus a fifth too high. The moduli are Voigt's averages, an upper bound. Neighbours are counted within 1.32 times the cation's usual distance to its three nearest anions, and their means are over the cations. The mean bond length averages each kind of bond's median. The formation energy is from the elements' crystals and molecules, whose runs had their own cutoff and k-meshes, with no correction. The electrons' responses are plain r²SCAN's. The spectrum is of independent electrons on a finer mesh, with the empty bands raised by HSE06's shift. Tauc's line is fitted where α is 30,000 to 200,000 per cm, and no gap is given where it ends well below the cells' lowest transitions. The index is at 633 nm, from ε∞ in a finite field, with that spectrum's dispersion.", "check_against_measurements": {"summary": "Against measurements on dense films and bulk glasses of oxides and oxynitrides, this method's mean error, and its root-mean-square error in a change, were: density 1% low and 5% (45 cases); Young's modulus 18% low and 21% (29 cases); index 1% high and 3% (34 cases); dielectric constant κ 3% low and 37% (76 cases); Tauc gap 13% low and 23% (31 cases, and 1 with no value). Over amorphous materials of all sorts, they were 1% high and 2% for 50 bond lengths, and 1% high and 13% for 53 coordination numbers. No formation energy or thermal conductivity was compared.", "properties": {"density": {"bar": "met", "least_change_taken_as_resolved": "12%"}, "Young's modulus": {"bar": "missed, with an error in a change of 21% (23% among films), against a bar of 11% and 64% for predicting no change", "least_change_taken_as_resolved": "26%"}, "refractive index": {"bar": "missed, with an error in a change of 4.1% among films, against a bar of 3.5% and 19% for predicting no change", "least_change_taken_as_resolved": "7%"}, "dielectric constant κ": {"bar": "missed, with an error in a change of 37% (45% among films), against a bar of 15% and 90% for predicting no change", "least_change_taken_as_resolved": "57%"}, "Tauc gap": {"bar": "missed, with an error in a change of 23%, against a bar of 9% and 39% for predicting no change", "least_change_taken_as_resolved": "26%"}, "mean bond length": {"bar": "missed, with an error in a change of 2.7% among films, against a bar of 2% and 22% for predicting no change", "least_change_taken_as_resolved": "4%"}, "mean coordination number": {"bar": "missed, with an error in a change of 13% (15% among films), against a bar of 10% and 69% for predicting no change", "least_change_taken_as_resolved": "17%"}}}, "atoms_in_the_cell": {"Al": 16, "N": 10, "O": 55, "Si": 23}, "density_g_per_cm3": 2.665, "youngs_modulus_gpa": 113.415, "mean_coordination": 4.154, "mean_bond_length_angstrom": 1.727, "formation_energy_ev_per_atom": -2.695, "static_dielectric_constant": 6.109, "refractive_index": 1.625, "tauc_gap_ev": 6.246, "bulk_modulus_gpa": 69.952, "shear_modulus_gpa": 46.112, "electronic_dielectric_constant": 2.603, "hse06_gap_between_levels_at_gamma_ev": 5.622, "failures": [], "structure_from_the_learned_potential": {"cubic_cell_side_angstrom": 10.921, "positions_angstrom": {"Al": [[3.811, 5.67, 4.422], [0.669, 1.356, 7.29], [5.05, 2.806, 4.329], [0.596, 3.911, 8.619], [6.413, 4.737, 9.544], [8.536, 7.249, 10.707], [10.761, 5.182, 0.697], [0.947, 8.579, 5.898], [5.17, 4.319, 6.45], [6.53, 4.708, 3.137], [0.928, 5.827, 5.597], [7.637, 9.236, 4.611], [3.58, 10.285, 8.469], [0.68, 7.561, 2.941], [1.556, 2.775, 0.572], [5.516, 9.244, 6.826]], "N": [[0.826, 1.19, 10.733], [7.994, 8.354, 1.144], [0.961, 5.881, 2.065], [7.708, 3.343, 9.443], [8.607, 1.407, 5.074], [3.414, 5.234, 2.179], [3.47, 2.828, 0.52], [1.401, 1.902, 5.68], [7.952, 3.74, 3.744], [2.084, 4.719, 4.497]], "O": [[8.034, 1.267, 7.641], [8.475, 10.284, 3.251], [9.866, 10.479, 1.056], [1.843, 0.054, 8.206], [10.309, 8.52, 2.552], [9.505, 1.815, 2.543], [3.977, 8.396, 6.929], [4.222, 0.395, 1.425], [3.844, 3.182, 5.718], [1.301, 3.204, 2.236], [1.83, 7.095, 6.533], [8.507, 3.674, 6.705], [1.759, 2.448, 8.542], [5.393, 4.838, 4.536], [9.667, 4.267, 1.629], [2.728, 6.776, 0.034], [8.816, 1.218, 10.418], [10.668, 8.625, 7.154], [10.206, 5.278, 5.563], [3.105, 6.561, 8.632], [10.334, 10.184, 9.432], [6.86, 5.997, 2.078], [10.231, 5.105, 8.237], [6.299, 2.907, 5.678], [6.608, 8.239, 7.721], [0.79, 4.108, 10.474], [2.28, 8.007, 2.324], [5.291, 3.51, 2.524], [5.875, 9.147, 5.019], [5.712, 4.672, 7.994], [7.557, 2.822, 1.241], [5.969, 1.531, 10.658], [1.496, 4.348, 6.918], [2.357, 0.893, 3.371], [7.846, 7.737, 3.807], [1.715, 10.054, 5.42], [8.223, 6.308, 7.042], [0.55, 7.379, 4.639], [4.939, 1.194, 3.849], [10.337, 0.277, 6.816], [7.304, 6.398, 9.608], [3.992, 5.716, 6.28], [9.988, 6.488, 0.01], [8.986, 8.048, 9.044], [10.842, 0.195, 4.012], [10.282, 2.534, 8.217], [5.673, 8.325, 2.515], [3.535, 0.775, 9.82], [3.981, 7.34, 4.293], [8.137, 9.914, 6.104], [0.872, 7.969, 9.415], [3.272, 9.025, 9.603], [3.823, 9.809, 3.55], [5.41, 4.655, 0.074], [4.97, 10.68, 7.578]], "Si": [[9.153, 9.334, 1.908], [1.939, 1.109, 9.466], [9.376, 5.185, 6.895], [4.403, 1.427, 0.193], [4.791, 8.608, 3.834], [3.347, 6.948, 7.104], [10.533, 8.729, 8.727], [7.102, 7.554, 2.37], [10.212, 0.361, 10.635], [9.391, 0.747, 3.711], [8.799, 0.403, 6.486], [8.628, 2.675, 8.195], [2.18, 3.395, 5.746], [7.713, 7.269, 8.228], [2.504, 6.623, 1.574], [1.397, 0.518, 4.638], [2.461, 7.662, 9.645], [7.497, 2.18, 10.682], [7.873, 2.928, 5.215], [8.736, 3.215, 2.297], [1.817, 4.584, 2.804], [3.853, 0.378, 3.007], [4.409, 4.094, 1.203]]}}, "structure_relaxed_by_dft": {"cubic_cell_side_angstrom": 10.934, "positions_angstrom": {"Al": [[3.817, 5.669, 4.43], [0.663, 1.369, 7.305], [5.061, 2.804, 4.331], [0.595, 3.918, 8.633], [6.431, 4.752, 9.551], [8.537, 7.269, 10.717], [10.767, 5.194, 0.694], [0.959, 8.579, 5.905], [5.192, 4.326, 6.448], [6.536, 4.715, 3.137], [0.93, 5.828, 5.613], [7.648, 9.243, 4.625], [3.581, 10.312, 8.479], [0.673, 7.567, 2.947], [1.555, 2.788, 0.574], [5.516, 9.252, 6.829]], "N": [[0.829, 1.194, 10.751], [7.998, 8.374, 1.144], [0.959, 5.888, 2.067], [7.722, 3.353, 9.463], [8.623, 1.414, 5.085], [3.419, 5.245, 2.18], [3.475, 2.837, 0.513], [1.394, 1.905, 5.686], [7.963, 3.748, 3.746], [2.083, 4.721, 4.502]], "O": [[8.043, 1.272, 7.658], [8.484, 10.291, 3.263], [9.882, 10.489, 1.061], [1.843, 0.061, 8.215], [10.312, 8.521, 2.558], [9.499, 1.805, 2.545], [3.994, 8.384, 6.931], [4.216, 0.399, 1.424], [3.847, 3.188, 5.717], [1.327, 3.2, 2.247], [1.831, 7.094, 6.551], [8.515, 3.685, 6.716], [1.753, 2.453, 8.562], [5.405, 4.844, 4.538], [9.709, 4.241, 1.628], [2.716, 6.803, 0.041], [8.827, 1.22, 10.441], [10.692, 8.64, 7.159], [10.219, 5.278, 5.568], [3.107, 6.561, 8.649], [10.353, 10.198, 9.452], [6.873, 6.004, 2.079], [10.245, 5.108, 8.249], [6.31, 2.913, 5.683], [6.618, 8.257, 7.724], [0.788, 4.122, 10.49], [2.274, 8.018, 2.34], [5.293, 3.515, 2.526], [5.884, 9.15, 5.028], [5.771, 4.7, 7.978], [7.563, 2.843, 1.243], [5.977, 1.536, 10.681], [1.487, 4.349, 6.923], [2.361, 0.884, 3.382], [7.855, 7.747, 3.814], [1.717, 10.063, 5.433], [8.244, 6.323, 7.049], [0.566, 7.377, 4.647], [4.949, 1.193, 3.844], [10.35, 0.284, 6.839], [7.317, 6.413, 9.616], [3.989, 5.705, 6.291], [9.983, 6.5, 0.021], [8.998, 8.065, 9.051], [10.853, 0.191, 4.018], [10.292, 2.545, 8.231], [5.683, 8.329, 2.519], [3.539, 0.774, 9.835], [3.998, 7.337, 4.297], [8.153, 9.93, 6.111], [0.867, 7.974, 9.428], [3.274, 9.039, 9.597], [3.836, 9.815, 3.548], [5.423, 4.664, 0.068], [4.965, 10.692, 7.572]], "Si": [[9.162, 9.347, 1.911], [1.941, 1.11, 9.483], [9.39, 5.192, 6.905], [4.406, 1.434, 0.193], [4.8, 8.612, 3.84], [3.352, 6.942, 7.116], [10.547, 8.748, 8.734], [7.118, 7.564, 2.372], [10.226, 0.366, 10.654], [9.397, 0.744, 3.72], [8.812, 0.408, 6.5], [8.634, 2.684, 8.209], [2.179, 3.397, 5.749], [7.724, 7.285, 8.232], [2.505, 6.635, 1.582], [1.395, 0.515, 4.65], [2.46, 7.676, 9.654], [7.508, 2.189, 10.698], [7.886, 2.935, 5.221], [8.747, 3.215, 2.301], [1.818, 4.593, 2.806], [3.856, 0.373, 3.009], [4.416, 4.103, 1.196]]}}, "run_times": ["melt and quench on the learned potential PET-MAD-S 1.6 (with VASP's single points, to correct its pressure), 6 runs (96 to 104 atoms): 4,026 to 6,298 s each on 4 vCPUs (AMD EPYC, Intel Xeon).", "r²SCAN+rVV10 relaxation in VASP, 6 runs (96 to 104 atoms): 222 to 631 s each on 16 vCPUs (AMD EPYC, Intel Xeon).", "r²SCAN response to a field in VASP, 4 runs (96 to 104 atoms): 626 to 1,413 s each on 16 vCPUs (AMD EPYC, Intel Xeon).", "r²SCAN+rVV10 force constants in VASP, 4 runs (96 to 104 atoms): 410 to 995 s each on 16 vCPUs (AMD EPYC).", "r²SCAN+rVV10 elastic constants in VASP, 6 runs (96 to 104 atoms): 645 to 1,314 s each on 16 vCPUs (AMD EPYC).", "HSE06 levels in VASP, 4 runs (96 to 104 atoms): 70 to 163 s each on 16 vCPUs (AMD EPYC, Intel Xeon).", "r²SCAN optical spectrum in VASP, 4 runs (96 to 104 atoms): 363 to 518 s each on 16 vCPUs (AMD EPYC)."]}